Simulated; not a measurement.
{"material": "amorphous SiO₂/largely crystalline HfO₂ with an oxide layer of 75% Gd and 25% B", "family": "dipole layers between amorphous silica and largely crystalline hafnia", "design": {"dopant": "B", "codopant": "Gd", "share": 75}, "added_cations_1e14_per_cm2": {"B": 1.81, "Gd": 5.44}, "method": "Learned potentials made this structure. NEP89 quenched the two films, and PET-MAD relaxed them, and then, with every mass set to 25 u, melted the middle of the stack at 5000 K, held it at 3200 K for 4.5 ps, cooled it to 1400 K in 9 ps and then to 100 K, and relaxed it. r²SCAN in VASP at 420 eV (PAW, Γ point, dipole correction) then relaxed it for up to 12 steps, towards 0.12 eV/Å. Atoms tagged 0 stayed where the potentials put them, and those tagged 2 moved as one body. A threshold shift is the vacuum step of a blank, which is the same stack with a layer of HfO₂, less this stack's. The learned potential is poor for open 4f shells, so it melted Y in place of Gd, and only the DFT relaxation tells the two apart. There Gd is trivalent, with its 4f electrons held in the core, so their levels are left out of the gap. Our DFT code has no PAW file of Eu, Gd or Yb with 4f in the core, so VASP calculated these cells. The undoped ones are our DFT code's.", "check_against_measurements": "This method missed its check: for six elements, differences between mean shifts were 0.32 V off, where 0.25 was allowed and predicting no change gives 0.44. That supports a large change's direction, and not its size. The other quantities are unchecked. No measured shift was compared for B. Measured with Gd alone, in other stacks: about −0.35 V from a cap of unknown dose, though +0.11 V without the gate's silicon overlayer (Caraveo-Frescas et al., Applied Physics Letters, 2012).", "limits": "There is no silicon channel, gate metal or fixed charge, and the layer was put at the interface by hand. The potentials have no explicit long-range electrostatics. PET-MAD's energies favour large dipoles more than r²SCAN's do, so it probably exaggerates differences between layers. The slab's free faces can set its gap. The melt's height is fixed by an assumed volume for each oxide, which the added thickness mostly repeats.", "note": "This is one small glass. Its step scatters from glass to glass by 0.6 to 1.2 V, depending on the layer, so only the mean of many is a prediction. A state's shares are of its weight inside VASP's PAW spheres, and another division would give other shares.", "zero_of_the_shifts": "The blank only adds HfO₂ to HfO₂, which should shift nothing, yet its vacuum step lies 0.26 ± 0.05 V from that of the stack with no layer, for an unknown cause. So the zero of these shifts is unsure by about that much, and those from the blank were mostly more negative than the measured ones.", "threshold_shift_of_all_cells_V": {"mean": -0.361, "standard_error": 0.087, "cells": 128, "mean_from_the_stack_with_no_layer": -0.096}, "r2SCAN": {"vacuum_step_hafnia_less_silica_eV": -1.134, "slab_gap_eV": 4.521, "highest_filled_state_shares": {"O": 0.94, "Si": 0.0, "Hf": 0.06, "Gd": 0.0, "B": 0.0}, "lowest_empty_state_shares": {"O": 0.13, "Si": 0.0, "Hf": 0.86, "Gd": 0.01, "B": 0.0}, "threshold_shift_V": -0.367, "largest_force_left_eV_per_angstrom": 0.184, "dopants": {"B": {"effective_coordination_number": 2.96, "oxygen_bond_angstrom": 1.372, "share_of_its_oxygens_on_Si": 0.0, "share_of_its_oxygens_on_Hf": 0.67}, "Gd": {"effective_coordination_number": 5.45, "oxygen_bond_angstrom": 2.299, "share_of_its_oxygens_on_Si": 0.48, "share_of_its_oxygens_on_Hf": 0.52}}, "Si_O_Si_bridges": 41, "oxygens_on_one_Si": 14, "O_O_bonds": 0}, "structure_from_the_learned_potentials": {"cell_angstrom": [10.5, 10.5, 29.0], "elements": "O Si O O O O Si O O O Si O O O Si O O Si O Si O Si O O O Si O Si Si O Si Si O O O O Si O O O O O Si O O O O O Si Si Si Si O O O O O O O O Si O O Si Si Si O O Si O Si O O Hf O Hf Hf Hf Hf O Hf O Hf Hf O O Hf O Hf O Hf O Hf O O Hf O O O Hf O Hf O O O O O O O O O O Hf O O O O O O O O O O O Hf Hf Hf O Hf O O Hf O O O O Hf O Hf O Hf O O O O O Gd Gd Gd O O O O O O Gd B O O Gd O Gd O B", "tags": "01010000100110100100010101110100001000111101111011010101101111101001001111221122122112121211222211111221222112212122211112221221111212111222212111111111111111111111", "positions_angstrom": [[2.121, 7.28, 5.147], [6.561, 8.428, 9.838], [10.264, 1.556, 7.882], [8.509, 3.187, 11.469], [2.691, 8.242, 7.637], [8.355, 8.876, 6.702], [4.831, 10.38, 6.031], [0.05, 10.174, 5.921], [7.964, 0.596, 12.195], [6.27, 8.581, 8.27], [0.687, 0.964, 6.658], [3.432, 8.104, 11.796], [1.21, 2.461, 9.995], [10.127, 7.461, 5.518], [2.273, 7.211, 11.191], [0.096, 8.623, 7.934], [5.405, 4.219, 6.297], [5.947, 5.598, 9.988], [1.073, 3.748, 7.487], [0.381, 2.865, 8.641], [3.674, 9.359, 5.452], [8.841, 4.36, 10.406], [3.021, 3.514, 5.624], [9.188, 7.206, 12.947], [0.8, 4.905, 5.163], [5.707, 2.318, 16.221], [6.559, 2.547, 13.079], [8.045, 2.182, 12.663], [0.868, 6.426, 5.731], [5.146, 4.614, 11.01], [1.425, 3.586, 5.912], [3.498, 0.993, 8.254], [4.831, 1.484, 5.557], [4.603, 10.494, 7.623], [8.011, 7.956, 10.516], [6.742, 6.724, 6.54], [9.913, 8.779, 6.472], [4.023, 2.496, 7.856], [3.272, 0.979, 9.875], [3.161, 3.106, 11.669], [9.202, 7.057, 19.236], [9.168, 2.251, 13.847], [6.857, 8.356, 6.784], [5.621, 7.184, 10.335], [2.683, 5.635, 10.978], [9.615, 3.75, 9.147], [7.478, 5.075, 9.876], [1.055, 6.288, 7.35], [3.667, 4.633, 11.744], [10.372, 6.214, 12.424], [1.317, 7.613, 8.24], [1.031, 4.936, 14.908], [0.813, 2.128, 5.509], [6.871, 6.213, 12.282], [2.126, 0.716, 7.401], [5.267, 10.47, 12.886], [1.936, 0.957, 12.33], [6.137, 9.443, 5.788], [7.037, 8.711, 12.79], [1.538, 7.552, 9.802], [6.608, 10.182, 12.1], [9.788, 5.487, 11.103], [5.571, 2.292, 17.852], [5.452, 5.758, 6.91], [7.857, 7.453, 12.084], [3.242, 7.932, 6.119], [4.287, 6.706, 6.304], [6.251, 9.848, 10.543], [4.372, 2.923, 6.312], [5.309, 5.519, 8.517], [2.358, 1.814, 11.0], [0.406, 5.079, 13.419], [4.343, 7.538, 20.102], [8.995, 3.166, 15.898], [2.519, 3.386, 21.832], [4.269, 4.8, 22.318], [3.56, 4.878, 15.96], [9.441, 8.948, 19.385], [4.269, 10.047, 22.331], [6.023, 5.912, 22.037], [6.073, 3.24, 19.697], [9.518, 3.382, 21.836], [0.769, 4.797, 22.318], [2.637, 3.446, 19.596], [5.153, 3.717, 15.513], [2.519, 0.66, 22.035], [9.366, 2.955, 19.691], [4.268, 8.673, 23.803], [2.611, 8.686, 19.711], [7.765, 3.425, 23.79], [4.43, 6.13, 18.687], [1.759, 10.301, 15.355], [9.52, 2.131, 23.42], [2.518, 8.634, 21.848], [4.265, 3.428, 23.788], [0.77, 10.046, 22.331], [4.393, 6.677, 16.67], [10.396, 1.669, 16.073], [0.78, 9.489, 20.137], [0.971, 0.724, 17.472], [7.835, 4.722, 14.939], [7.771, 4.798, 22.321], [0.768, 6.232, 23.848], [7.741, 9.659, 20.188], [4.27, 0.989, 23.848], [6.016, 3.388, 21.834], [6.016, 8.635, 21.848], [2.654, 9.901, 17.973], [2.433, 1.962, 18.148], [0.77, 0.988, 23.849], [0.772, 3.426, 23.788], [0.762, 4.019, 20.03], [2.519, 7.379, 23.427], [6.371, 7.271, 18.578], [7.774, 6.232, 23.851], [9.519, 0.655, 22.04], [6.021, 0.66, 22.037], [10.271, 1.352, 18.902], [4.579, 1.162, 15.936], [2.483, 7.24, 18.398], [3.182, 4.551, 17.864], [9.52, 5.91, 22.033], [9.517, 8.631, 21.846], [4.269, 6.233, 23.847], [5.931, 8.854, 19.739], [7.768, 10.045, 22.333], [6.019, 2.136, 23.418], [8.814, 3.872, 17.9], [4.204, 0.814, 18.359], [7.609, 2.049, 19.852], [5.492, 9.74, 17.955], [2.52, 2.136, 23.417], [4.214, 10.043, 20.141], [2.518, 5.912, 22.032], [7.921, 6.496, 16.551], [7.834, 4.621, 20.222], [7.939, 5.716, 18.479], [7.769, 0.986, 23.853], [9.521, 7.378, 23.427], [0.769, 8.673, 23.803], [6.021, 7.381, 23.429], [4.281, 2.14, 19.926], [7.764, 8.672, 23.804], [7.254, 2.141, 15.908], [1.064, 7.272, 12.261], [0.009, 9.325, 17.448], [4.951, 7.667, 13.187], [3.58, 0.349, 14.145], [6.295, 8.224, 16.504], [6.384, 6.611, 14.805], [9.318, 9.524, 15.328], [4.224, 8.781, 14.941], [8.229, 9.13, 17.465], [1.96, 6.24, 15.379], [10.342, 4.634, 15.898], [10.49, 0.443, 14.21], [9.308, 9.32, 16.653], [4.186, 4.709, 20.204], [2.183, 3.781, 15.006], [6.17, 4.532, 13.485], [4.066, 5.285, 13.221], [2.517, 8.212, 16.326], [6.052, 4.821, 18.36], [7.433, 5.936, 15.414]]}, "structure_after_r2SCAN": {"cell_angstrom": [10.5, 10.5, 29.0], "elements": "O Si O O O O Si O O O Si O O O Si O O Si O Si O Si O O O Si O Si Si O Si Si O O O O Si O O O O O Si O O O O O Si Si Si Si O O O O O O O O Si O O Si Si Si O O Si O Si O O Hf O Hf Hf Hf Hf O Hf O Hf Hf O O Hf O Hf O Hf O Hf O O Hf O O O Hf O Hf O O O O O O O O O O Hf O O O O O O O O O O O Hf Hf Hf O Hf O O Hf O O O O Hf O Hf O Hf O O O O O Gd Gd Gd O O O O O O Gd B O O Gd O Gd O B", "tags": "01010000100110100100010101110100001000111101111011010101101111101001001111221122122112121211222211111221222112212122211112221221111212111222212111111111111111111111", "positions_angstrom": [[2.121, 7.28, 5.147], [6.517, 8.402, 9.835], [10.264, 1.556, 7.882], [8.542, 2.972, 11.297], [2.691, 8.242, 7.637], [8.355, 8.876, 6.702], [4.831, 10.38, 6.031], [0.05, 10.174, 5.921], [7.961, 0.433, 12.291], [6.27, 8.581, 8.27], [0.687, 0.964, 6.658], [3.258, 8.074, 11.735], [1.188, 2.461, 9.985], [10.127, 7.461, 5.518], [2.129, 7.123, 11.173], [0.096, 8.623, 7.934], [5.405, 4.219, 6.297], [5.902, 5.562, 10.013], [1.073, 3.748, 7.487], [0.381, 2.865, 8.641], [3.674, 9.359, 5.452], [8.776, 4.258, 10.338], [3.021, 3.514, 5.624], [9.088, 7.12, 12.938], [0.8, 4.905, 5.163], [5.45, 2.18, 16.113], [6.442, 2.434, 12.758], [7.969, 2.09, 12.531], [0.868, 6.426, 5.731], [5.014, 4.592, 10.976], [1.425, 3.586, 5.912], [3.498, 0.993, 8.254], [4.831, 1.484, 5.557], [4.603, 10.494, 7.623], [7.96, 7.879, 10.485], [6.742, 6.724, 6.54], [9.913, 8.779, 6.472], [4.023, 2.496, 7.856], [3.26, 0.961, 9.863], [3.101, 3.032, 11.679], [8.837, 6.992, 19.124], [8.988, 2.256, 13.786], [6.857, 8.356, 6.784], [5.557, 7.17, 10.345], [2.55, 5.558, 10.906], [9.606, 3.764, 9.073], [7.386, 4.928, 9.85], [1.055, 6.288, 7.35], [3.534, 4.577, 11.694], [10.234, 6.085, 12.42], [1.317, 7.613, 8.24], [0.828, 4.721, 14.852], [0.813, 2.128, 5.509], [6.83, 6.052, 12.164], [2.126, 0.716, 7.401], [5.195, 10.306, 12.927], [1.851, 0.854, 12.227], [6.137, 9.443, 5.788], [6.952, 8.573, 12.754], [1.411, 7.523, 9.806], [6.552, 10.082, 12.141], [9.652, 5.413, 11.076], [5.316, 2.159, 17.739], [5.452, 5.758, 6.91], [7.778, 7.333, 12.035], [3.242, 7.932, 6.119], [4.287, 6.706, 6.304], [6.234, 9.82, 10.56], [4.372, 2.923, 6.312], [5.309, 5.519, 8.517], [2.308, 1.761, 10.966], [0.148, 4.894, 13.394], [3.991, 7.492, 19.941], [8.724, 3.032, 15.839], [2.14, 3.332, 21.657], [3.89, 4.746, 22.143], [3.378, 4.792, 15.8], [9.064, 8.87, 19.298], [3.89, 9.994, 22.157], [5.645, 5.858, 21.863], [5.725, 3.173, 19.544], [9.139, 3.329, 21.661], [0.39, 4.744, 22.143], [2.281, 3.398, 19.41], [4.951, 3.593, 15.399], [2.14, 0.606, 21.861], [9.008, 2.918, 19.56], [3.889, 8.62, 23.628], [2.26, 8.616, 19.554], [7.386, 3.371, 23.616], [4.097, 6.065, 18.544], [1.447, 10.096, 15.139], [9.141, 2.078, 23.245], [2.139, 8.58, 21.673], [3.887, 3.374, 23.614], [0.391, 9.992, 22.157], [4.12, 6.589, 16.529], [10.052, 1.46, 15.99], [0.429, 9.44, 19.964], [0.596, 0.612, 17.442], [7.654, 4.62, 14.892], [7.392, 4.744, 22.146], [0.39, 6.178, 23.674], [7.358, 9.594, 20.05], [3.891, 0.935, 23.673], [5.637, 3.334, 21.659], [5.638, 8.582, 21.673], [2.292, 9.828, 17.836], [2.063, 1.88, 18.017], [0.391, 0.934, 23.675], [0.393, 3.373, 23.614], [0.407, 3.963, 19.863], [2.141, 7.325, 23.252], [6.036, 7.198, 18.458], [7.396, 6.178, 23.677], [9.14, 0.601, 21.866], [5.642, 0.607, 21.863], [9.901, 1.303, 18.808], [4.265, 1.077, 15.84], [2.166, 7.153, 18.257], [2.913, 4.451, 17.684], [9.142, 5.856, 21.859], [9.138, 8.578, 21.672], [3.89, 6.179, 23.672], [5.561, 8.796, 19.582], [7.389, 9.992, 22.159], [5.641, 2.082, 23.244], [8.448, 3.807, 17.77], [3.841, 0.757, 18.205], [7.269, 2.013, 19.746], [5.089, 9.648, 17.807], [2.141, 2.083, 23.242], [3.839, 9.996, 19.984], [2.139, 5.858, 21.858], [7.688, 6.446, 16.455], [7.468, 4.572, 20.071], [7.58, 5.664, 18.352], [7.391, 0.933, 23.678], [9.142, 7.324, 23.252], [0.391, 8.62, 23.628], [5.642, 7.327, 23.254], [3.919, 2.109, 19.741], [7.386, 8.618, 23.63], [6.985, 1.953, 15.743], [0.964, 7.1, 12.288], [-0.35, 9.229, 17.344], [4.814, 7.617, 13.098], [3.31, 0.235, 14.005], [6.004, 8.182, 16.358], [6.172, 6.481, 14.688], [8.886, 9.378, 15.251], [3.98, 8.675, 14.843], [7.87, 9.088, 17.429], [1.708, 6.062, 15.277], [10.189, 4.36, 15.882], [10.116, 0.25, 14.101], [8.933, 9.218, 16.583], [3.805, 4.667, 20.044], [2.03, 3.625, 14.883], [6.004, 4.385, 13.389], [3.898, 5.235, 13.176], [2.196, 8.101, 16.166], [5.705, 4.748, 18.211], [7.228, 5.848, 15.327]]}, "run_times": ["melt and quench of 2 cells with the learned potential PET-MAD, 64 runs (164 atoms): 2,567 to 9,556 s each on 4 vCPUs (AMD EPYC, Intel Xeon).", "r²SCAN relaxation in VASP, 128 runs (164 atoms): 756 to 5,720 s each on 16 vCPUs (AMD EPYC, Intel Xeon).", "HSE06 single point in VASP, 4 runs (164 atoms): 1,456 to 2,248 s each on 16 vCPUs (AMD EPYC, Intel Xeon)."]}